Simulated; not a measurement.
{"film": "amorphous In–W oxide (In:W = 5:1)", "defect": "one added H", "series": "Added H atoms in amorphous In–W oxide (In:W = 5:1), from site to site", "method": "Plane-wave PAW DFT in our DFT code, at the one k-point (¼, ¼, ¼) and at the film's own fixed lattice. r²SCAN found the structures, with the middle of a smooth cutoff at 330 eV in the searches and then at 540 eV. HSE06, DD-PBE0 and HISS are single points at those structures, at 510 eV. DD-PBE0 has 1/ε∞ = 0.258 of exact exchange, by the film's calculated ε∞, and HISS is a double range-separated hybrid. An even number of electrons was relaxed without spin, and then tested for a lower magnetic state in r²SCAN, but in the hybrids' single points only at saddles with a narrow gap, and where W has about a fifth or more of r²SCAN's highest filled level. \"HSE06, relaxed\" is no single point, but has each structure converged again in HSE06. At each charge DFT relaxed starting structures about the site, and for a full shell that stayed there a learned potential proposed more. The lowest form at the site was taken, which needn't be the lowest in the cell. Where hops were searched, it then settled, step by step, into any lower minimum that it reaches with its electrons kept, either over less than 0.2 eV or, if that minimum is no hop away, by a way no higher than its lowest hop. Values are for the settled form unless they say otherwise. No search was made for single electrons on one or two W ions, which r²SCAN may not hold. H was searched throughout one sphere, of radius 3.5 Å about an O, so its forms lie at different places. At +1 it's a hydroxyl. At −1 it was searched as H⁻ on metal, and separately as a hydroxyl beside two electrons that metals trap within 4.2 Å of the H, and a level takes the lower of those in each method unless it says otherwise. That second search mostly began by drawing two metals together as the O between them made way, or by making room for a lone pair on any Sn, Sb or Ge. It had no learned potential, hops or settling, so how fast its form arises is unknown, and charge 0 wasn't started from it. A hop moves an O or H by over 1.5 Å to another site, or changes what an H is bonded to. It keeps any trapped electrons at every minimum and saddle on its way, and in r²SCAN has a barrier back of at least 0.15 eV. Its barrier is r²SCAN's highest saddle over the start, with no zero-point energy or correction for images. Where it has several, those within 0.1 eV of that one were tested too, and some lower ones, as where its prefactor is large. Its rate adds the waiting time over any of them that lengthens the wait by a quarter or more in some method. An untested one may still be the slowest. A rate is along that one way, and counts no time in any minimum but the start. A hop's end may fall further. A single hop may be undone, so these aren't the activation energies of diffusion. Climbing-image nudged elastic bands (NEBs) ran towards the likeliest neighbouring minima. A saddle was sought at each hump, and any that converged was relaxed down both sides, until saddles, or NEBs with no hump, joined the two ends, or a few rounds had run. The lowest hops found are given, with each sort of end in turn. Rates are from harmonic transition-state theory with quantum modes and no thermal expansion, times Skodje and Truhlar's tunnelling factor for a parabolic barrier. A prefactor is one saddle's rate divided by exp(−barrier/kT), so it includes the zero-point energy, which the barrier leaves out. Every method's rate has r²SCAN's prefactor, in which any other mode within 15 cm⁻¹ of zero counts as 15. The modes are the whole cell's, at the lower cutoff. Structures and charges are r²SCAN's. A metal counts as bonded to O and to H within 2.65 and 2.45 Å for In and 2.55 and 2.25 Å for W. A bond to O is broken or made if it passes that by 0.15 Å on both sides. Coordinates are in Å from the O, the vacant site, the H or the middle of two H.", "film's_making": "The film is modelled by 6 cubic and periodic cells of 165 atoms, with no surface and no hydrogen of their own. They're fully oxidised (In at +3, W at +6), so no cation dopes them, and they have no carriers. A learned potential cooled each from a melt, at 30 K/ps from 1,900 to 700 K, at no pressure. Its cations began mixed at random, and cells so small can't show whether they would separate. r²SCAN relaxed the cells to zero pressure, though a cube keeps a shear stress, mostly of 1 to 2 GPa, and aged them: it put a vacancy (neutral, and +2) or a proton at each O, or a hydride beside each metal atom, relaxed, undid that and relaxed again, and kept forms that were over 0.04 eV lower with no O–O or metal–metal bond. A wider search can still find lower ones. A sputtered or ALD film isn't made so, and its structure may differ.", "known_errors": "A random sample of defects was repeated, across some tens of amorphous oxides of In or Sn with various other cations. At the same structures, 55 r²SCAN barriers differed in VASP by 0.04 eV (root mean square; 5% of their mean). Against the RPA at the same structures, 227 barriers differed by 14% of their mean in r²SCAN, 8% in HSE06, 7% in DD-PBE0 and 18% in HISS (root mean squares). On average r²SCAN's were 7% lower, and HISS's 7% higher. The following tests are of the same methods in amorphous In–Ga–Zn oxides, and not in this film. At 34 sites r²SCAN's search was repeated with twice the effort and another seed. Of their 50 lowest barriers, 37 stayed within 0.05 eV. The rest moved by a median of 24%, and three several-fold, mostly as the defect began in another form. At the full cutoff and with opposite finite differences, 12 hops' r²SCAN prefactors moved by 0.08 of a decade (root mean square; 20%), but the harmonic approximation itself wasn't tested. Converged again in cells eight times as large, in r²SCAN at the lower cutoff, 61 barriers moved by 0.10 eV (root mean square; 12% of their mean), and most where the defect rearranges the film widely. Nine more had saddles whose filled level lay over r²SCAN's conduction edge or within 0.3 eV of it, and at least four of those ionised. Even with their electrons kept at the defect, the nine fell by 25% on average (17% in HSE06 at those structures), and two by over 75%. ", "lab_check": "Nothing that this method gives for defects in this film has been checked against measurements. Against six measured amorphous oxides with Sn or Mg, HSE06's gaps were on average 31% too narrow, and HISS's and DD-PBE0's 12 and 15% off (root mean squares). What follows is of the same method in oxides of In, Ga and Zn alone. We found no measurement of single hops in a film, or of H⁻'s, so only H⁺'s long-range diffusion was tested. For H⁺ in crystalline In₂O₃, HSE06's diffusivity at 450 °C was 6 times the measured one, within our bar of 30 times, but its activation energy was 44% (0.21 eV) too high, which misses our bar of 25%. In amorphous InGaZnO₄, HSE06's diffusivity (a geometric mean of eight cells) was off from four measured ones by a factor of 12 (from the logarithms' root mean square), within the bar of 30, being about 12 times too low at 100 °C and 19 times too high at 400. Its activation energy was 54% (0.44 eV) over the slope through those four, which misses the bar of 25%, and the other methods' were 46 to 68% over. The search was widened after the first comparison, in which HSE06 had a factor of 14 and 61%. The four are from one study, by way of a later paper's figure, of films rich in H whose ratio we took to be 1:1:1, and don't lie on one line: deuterium's slope up to 200 °C is 0.89 eV, and H's from 300 °C is 1.29. In crystalline ZnO, where we set no bar as measured slopes disagree, HSE06's diffusivity at 300 °C was about 85 times two measured ones, which traps may lower. Models of films' anneals and transistors' drift that were built on like calculations have missed their tests against measurements.", "cell": {"atoms": "In50 W10 O105", "side_Å": 13.11, "film's_density_g/cm³": 6.73}, "site": "cell 1, site 89, an O that was chosen at random, apart from its cell's others", "charges": [{"charge": "+1", "start": {"hydrogen_is": "a hydroxyl", "hydrogen": [{"nearest_O_Å": 0.977, "next_O_Å": 1.75, "between_those_O_Å": 2.7, "nearest_O's_metals": "In at 2.17 Å (6 O), In at 2.23 Å (5 O), In at 2.26 Å (6 O)", "Bader_charge_e": 0.62}]}, "search": "16 relaxations at neighbouring places, 15 NEBs and 14 saddles", "hops": [{"hop": "the proton moves to another O", "saddles_on_the_way": 1, "H_moves_Å": [1.6], "film's_change": {"furthest_move": "In by 0.29 Å"}, "saddle": {"its_unstable_mode_moves_most": "H", "hydrogen": [{"nearest_O_Å": 1.199, "next_O_Å": 1.28, "between_those_O_Å": 2.47, "nearest_O's_metals": "In at 2.19 Å (6 O), In at 2.21 Å (6 O), In at 2.32 Å (6 O)", "Bader_charge_e": 0.6}], "atoms_within_3.5_Å_of_the_moving_H_xyz": "H 0.00 0.00 0.00; O 0.79 -0.90 0.00; O -0.73 1.05 0.03; In 1.08 1.90 0.72; O 1.43 1.53 -1.38; O -1.54 -1.05 1.73; In -0.10 -1.96 -1.70; In 0.52 -1.47 2.12; O 0.82 0.65 2.47; In -1.20 1.53 -1.98; O -1.23 -0.40 -2.73; In 3.11 -1.01 0.06; O -1.78 -2.70 -0.52; W -2.83 -1.73 0.74; O 1.33 -1.11 -2.97", "imaginary_wavenumber_cm⁻¹": 978}, "end": {"hydrogen_is": "a hydroxyl", "hydrogen": [{"nearest_O_Å": 0.986, "next_O_Å": 1.89, "between_those_O_Å": 2.87, "nearest_O's_metals": "In at 2.22 Å (6 O), In at 2.26 Å (6 O), In at 2.35 Å (6 O)", "Bader_charge_e": 0.59}]}, "end_over_the_start_eV": {"r²SCAN": 0.39, "HSE06": 0.37, "DD-PBE0": 0.37, "HISS": 0.38, "HSE06, relaxed": 0.37}, "barrier_eV": {"r²SCAN": 0.56, "HSE06": 0.59, "DD-PBE0": 0.6, "HISS": 0.66, "HSE06, relaxed": 0.58}, "barrier's_range_across_methods": {"eV": 0.09, "percent_of_their_mean": 15}, "zero-point_change_eV": -0.12, "rates": {"100 °C": {"prefactor_THz": 160.0, "log10_of_the_rate_per_second": {"r²SCAN": 6.6, "HSE06": 6.3, "DD-PBE0": 6.2, "HISS": 5.4, "HSE06, relaxed": 6.3}, "range_in_decades": 1.2, "H's_rate_over_D's": 3.6}, "250 °C": {"prefactor_THz": 53.0, "log10_of_the_rate_per_second": {"r²SCAN": 8.3, "HSE06": 8.1, "DD-PBE0": 8.0, "HISS": 7.4, "HSE06, relaxed": 8.1}, "range_in_decades": 0.9, "H's_rate_over_D's": 2.6}, "400 °C": {"prefactor_THz": 29.0, "log10_of_the_rate_per_second": {"r²SCAN": 9.2, "HSE06": 9.1, "DD-PBE0": 9.0, "HISS": 8.6, "HSE06, relaxed": 9.1}, "range_in_decades": 0.7, "H's_rate_over_D's": 2.2}}}, {"hop": "the proton moves to another O", "saddles_on_the_way": 1, "H_moves_Å": [2.7], "film's_change": {"furthest_move": "O by 0.41 Å", "bonds_broken": "1 In–O"}, "saddle": {"its_unstable_mode_moves_most": "H", "hydrogen": [{"nearest_O_Å": 0.984, "next_O_Å": 1.85, "between_those_O_Å": 2.68, "nearest_O's_metals": "W at 2.01 Å (5 O), In at 2.37 Å (6 O)", "Bader_charge_e": 0.6}], "atoms_within_3.5_Å_of_the_moving_H_xyz": "H 0.00 0.00 0.00; O -0.87 -0.35 0.30; O 1.25 1.27 0.47; O 1.08 -0.38 -2.03; W -0.39 -1.77 1.63; In 0.98 1.72 -1.60; O 0.46 -2.55 0.16; In -2.34 1.40 -0.35; O -0.71 2.60 -0.74; O 0.89 -1.16 2.64; In 2.27 -1.85 -0.92; In 0.01 2.78 1.33; O -2.31 0.20 -2.16; O -1.91 -1.00 2.42"}, "end": {"hydrogen_is": "a hydroxyl", "hydrogen": [{"nearest_O_Å": 0.983, "next_O_Å": 1.88, "between_those_O_Å": 2.84, "nearest_O's_metals": "W at 2.03 Å (5 O), In at 2.54 Å (6 O), In at 2.62 Å (5 O)", "Bader_charge_e": 0.6}]}, "end_over_the_start_eV": {"r²SCAN": 0.25, "HSE06": 0.26, "DD-PBE0": 0.26, "HISS": 0.31, "HSE06, relaxed": 0.25}, "barrier_eV": {"r²SCAN": 0.6, "HSE06": 0.62, "DD-PBE0": 0.63, "HISS": 0.69, "HSE06, relaxed": 0.63}, "barrier's_range_across_methods": {"eV": 0.09, "percent_of_their_mean": 14}, "notes": ["It has no rates, as the start or the saddle has another imaginary mode, or the saddle none."]}, {"hop": "the proton moves to another O", "saddles_on_the_way": 1, "at_the_highest": "H turns on its O", "H_moves_Å": [2.69], "film's_change": {"furthest_move": "O by 0.50 Å", "bonds_broken": "1 In–O", "bonds_made": "1 In–O"}, "saddle": {"its_unstable_mode_moves_most": "H", "hydrogen": [{"nearest_O_Å": 0.975, "next_O_Å": 1.73, "between_those_O_Å": 2.66, "nearest_O's_metals": "In at 2.11 Å (6 O), In at 2.12 Å (5 O)", "Bader_charge_e": 0.56}], "atoms_within_3.5_Å_of_the_moving_H_xyz": "H 0.00 0.00 0.00; O 0.17 -0.57 -0.77; O 0.15 1.38 1.04; In -1.73 1.29 0.12; In 2.21 -0.27 -0.35; O 1.66 -1.02 1.61; In 0.23 0.19 2.76; In -0.34 -0.08 -2.77; O -2.02 0.75 -1.87; O -0.66 -2.66 0.91; O -1.92 0.19 2.21; O 0.34 3.05 -1.09; O 2.80 1.71 -0.01; O 2.15 -0.25 -2.47; O 1.96 -2.68 -0.82; In 1.41 3.09 0.73", "imaginary_wavenumber_cm⁻¹": 238}, "end": {"hydrogen_is": "a hydroxyl", "hydrogen": [{"nearest_O_Å": 0.984, "next_O_Å": 1.67, "between_those_O_Å": 2.55, "nearest_O's_metals": "In at 2.15 Å (6 O), In at 2.17 Å (6 O), In at 2.35 Å (6 O)", "Bader_charge_e": 0.58}]}, "end_over_the_start_eV": {"r²SCAN": 0.69, "HSE06": 0.65, "DD-PBE0": 0.65, "HISS": 0.62, "HSE06, relaxed": 0.65}, "barrier_eV": {"r²SCAN": 1.05, "HSE06": 0.95, "DD-PBE0": 0.95, "HISS": 0.86, "HSE06, relaxed": 0.95}, "barrier's_range_across_methods": {"eV": 0.19, "percent_of_their_mean": 20}, "zero-point_change_eV": 0.01, "rates": {"100 °C": {"prefactor_THz": 5.1, "log10_of_the_rate_per_second": {"r²SCAN": -1.5, "HSE06": -0.1, "DD-PBE0": -0.1, "HISS": 1.1, "HSE06, relaxed": -0.1}, "range_in_decades": 2.6, "H's_rate_over_D's": 1.2}, "250 °C": {"prefactor_THz": 5.7, "log10_of_the_rate_per_second": {"r²SCAN": 2.6, "HSE06": 3.6, "DD-PBE0": 3.6, "HISS": 4.5, "HSE06, relaxed": 3.6}, "range_in_decades": 1.8, "H's_rate_over_D's": 1.2}, "400 °C": {"prefactor_THz": 6.0, "log10_of_the_rate_per_second": {"r²SCAN": 4.9, "HSE06": 5.7, "DD-PBE0": 5.7, "HISS": 6.3, "HSE06, relaxed": 5.7}, "range_in_decades": 1.4, "H's_rate_over_D's": 1.2}}}]}, {"charge": "−1", "start": {"hydrogen_is": "H on metal", "hydrogen": [{"nearest_O_Å": 2.351, "its_metals": "In at 1.86 Å (6 O), In at 1.91 Å (4 O), In at 2.40 Å (6 O)", "Bader_charge_e": -0.46}]}, "search": "22 relaxations at neighbouring places, 18 NEBs and 29 saddles", "ionising": "It can give electrons to the conduction band, as it becomes a hydroxyl. In r²SCAN the lowest such way found has its top 1.97 eV over the start. That is only an upper bound, and has no rate, since the band lies well over its true edge at this k-point.", "hops": [{"hop": "from H on metal to a hydroxyl", "saddles_on_the_way": 1, "H_moves_Å": [2.45], "film's_change": {"furthest_move": "O by 1.09 Å", "move_over_0.5_Å": "2 O and 1 In", "bonds_broken": "2 In–O", "bonds_made": "2 In–O"}, "saddle": {"its_unstable_mode_moves_most": "H", "hydrogen": [{"nearest_O_Å": 1.318, "next_O_Å": 2.68, "between_those_O_Å": 2.77, "nearest_O's_metals": "W at 1.88 Å (6 O), In at 2.39 Å (6 O)", "its_metals": "In at 2.06 Å (4 O), In at 2.12 Å (5 O)", "Bader_charge_e": -0.02}], "atoms_within_3.5_Å_of_the_moving_H_xyz": "H 0.00 0.00 0.00; O -1.08 -0.47 0.58; In -0.04 0.85 -1.87; In 1.89 0.81 0.49; In -1.49 1.87 0.90; O -1.85 1.57 -1.13; O 2.08 -1.73 -0.07; O 0.44 2.17 1.70; W -1.66 -2.24 0.80; O 1.78 -0.22 2.37; O -0.18 -1.01 -2.82; O 2.42 0.75 -1.61; In 0.97 -2.52 -1.74; O -0.38 -2.50 2.03; O -0.78 -3.13 -0.64", "imaginary_wavenumber_cm⁻¹": 1284}, "end": {"hydrogen_is": "a hydroxyl", "hydrogen": [{"nearest_O_Å": 0.966, "next_O_Å": 2.05, "between_those_O_Å": 2.46, "nearest_O's_metals": "W at 2.10 Å (6 O), In at 2.41 Å (6 O)", "Bader_charge_e": 0.56}], "trapped_electrons": {"of_the_highest_filled_level": "In with 3 O has 20% (and gains 0.56 e), In with 4 O has 20% (and gains 0.57 e)", "closest_of_those_metals": "In–In at 2.74 Å, against 3.49 in the perfect film"}}, "end_over_the_start_eV": {"r²SCAN": -0.19, "HSE06": -0.48, "DD-PBE0": -0.48, "HISS": -0.59, "HSE06, relaxed": -0.43}, "barrier_eV": {"r²SCAN": 0.86, "HSE06": 0.82, "DD-PBE0": 0.84, "HISS": 0.95, "HSE06, relaxed": 0.82}, "barrier's_range_across_methods": {"eV": 0.13, "percent_of_their_mean": 16}, "zero-point_change_eV": -0.08, "rates": {"100 °C": {"prefactor_THz": 98.0, "log10_of_the_rate_per_second": {"r²SCAN": 2.4, "HSE06": 2.9, "DD-PBE0": 2.6, "HISS": 1.1, "HSE06, relaxed": 2.9}, "range_in_decades": 1.8, "H's_rate_over_D's": 4.2}, "250 °C": {"prefactor_THz": 28.0, "log10_of_the_rate_per_second": {"r²SCAN": 5.2, "HSE06": 5.5, "DD-PBE0": 5.3, "HISS": 4.2, "HSE06, relaxed": 5.5}, "range_in_decades": 1.3, "H's_rate_over_D's": 2.3}, "400 °C": {"prefactor_THz": 17.0, "log10_of_the_rate_per_second": {"r²SCAN": 6.8, "HSE06": 7.1, "DD-PBE0": 6.9, "HISS": 6.1, "HSE06, relaxed": 7.1}, "range_in_decades": 1.0, "H's_rate_over_D's": 1.8}}}, {"hop": "H moves among the metals", "saddles_on_the_way": 1, "H_moves_Å": [2.73], "film's_change": {"furthest_move": "O by 1.36 Å", "move_over_0.5_Å": "7 O, 1 In and 2 W", "bonds_broken": "4 In–O", "bonds_made": "4 In–O and 2 W–O"}, "saddle": {"its_unstable_mode_moves_most": "H", "hydrogen": [{"nearest_O_Å": 2.216, "its_metals": "In at 1.69 Å (5 O)", "Bader_charge_e": -0.28}], "atoms_within_3.5_Å_of_the_moving_H_xyz": "H 0.00 0.00 0.00; In 0.66 1.36 0.77; O 0.73 -2.09 0.06; O 0.34 1.50 -1.74; O -2.49 -0.07 0.70; O 0.30 0.15 2.64; In -0.57 -2.11 -1.61; In 0.20 -1.98 2.14; In 2.73 -1.40 0.16; O 0.93 -1.21 -2.85; O -0.93 2.53 1.79; O -1.71 -0.60 -2.69; O 2.95 0.64 1.24; O 2.89 0.12 -1.55; In -1.76 1.53 -2.41; W 1.90 1.23 -2.56", "imaginary_wavenumber_cm⁻¹": 70}, "end": {"hydrogen_is": "H on metal", "hydrogen": [{"nearest_O_Å": 2.349, "its_metals": "In at 1.80 Å (5 O), In at 2.05 Å (5 O)", "Bader_charge_e": -0.42}]}, "end_over_the_start_eV": {"r²SCAN": 0.66, "HSE06": 0.55, "DD-PBE0": 0.53, "HISS": 0.36, "HSE06, relaxed": 0.58}, "barrier_eV": {"r²SCAN": 0.87, "HSE06": 0.75, "DD-PBE0": 0.74, "HISS": 0.61, "HSE06, relaxed": 0.77}, "barrier's_range_across_methods": {"eV": 0.26, "percent_of_their_mean": 35}, "zero-point_change_eV": 0.03, "rates": {"100 °C": {"prefactor_THz": 0.22, "log10_of_the_rate_per_second": {"r²SCAN": -0.4, "HSE06": 1.2, "DD-PBE0": 1.3, "HISS": 3.1, "HSE06, relaxed": 0.9}, "range_in_decades": 3.5, "H's_rate_over_D's": 1.1}, "250 °C": {"prefactor_THz": 0.25, "log10_of_the_rate_per_second": {"r²SCAN": 3.0, "HSE06": 4.1, "DD-PBE0": 4.2, "HISS": 5.5, "HSE06, relaxed": 3.9}, "range_in_decades": 2.5, "H's_rate_over_D's": 1.1}, "400 °C": {"prefactor_THz": 0.26, "log10_of_the_rate_per_second": {"r²SCAN": 4.9, "HSE06": 5.8, "DD-PBE0": 5.9, "HISS": 6.8, "HSE06, relaxed": 5.6}, "range_in_decades": 1.9, "H's_rate_over_D's": 1.1}}}]}], "note_on_the_runs": "A run of rough relaxations has up to four, with the time of all and the steps of the longest.", "run_times": ["rough r²SCAN relaxations of a search, in our DFT code, 10 runs (166 atoms): 354 to 985 s each on 4 vCPUs (AMD EPYC, Intel Xeon).", "rough r²SCAN bands, with their saddles and descents, in our DFT code, 33 runs (166 atoms): 394 to 11,311 s each on 4 vCPUs (AMD EPYC, Intel Xeon).", "r²SCAN saddle search and single point, in our DFT code, 6 runs (166 atoms): 279 to 3,055 s each on 8 vCPUs (AMD EPYC, Intel Xeon).", "single points in HSE06, DD-PBE0, HISS, with the search for lower states, in our DFT code, 10 runs (166 atoms): 46 to 65 s each on one H100.", "HSE06 saddle search and single point, in our DFT code, 5 runs (166 atoms): 32 to 59 s each on one H100.", "r²SCAN relaxation and single point, in our DFT code, 5 runs (166 atoms): 220 to 928 s each on 8 vCPUs (AMD EPYC, Intel Xeon).", "HSE06 relaxation and single point, in our DFT code, 5 runs (166 atoms): 24 to 31 s each on one H100.", "the whole cell's rough r²SCAN force constants, by finite differences, in our DFT code, 7 runs (166 atoms): 177 to 236 s each on one H100."]}